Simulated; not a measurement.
{"formula": "Sr2AgAu4Ge3", "space_group": "P-4m2", "property": "optical response and colour of a metal", "method": {"name": "r²SCAN", "program": "dft", "known_error": "In our tests on 21 metals, its reflectance near 633 nm missed the measured one by 4 percentage points in the median, but by 19 to 28 in copper, TiN and AuAl₂, and in an earlier test by 38 in VN."}, "notes": ["The spectrum is that of independent particles, without local fields or spin–orbit coupling. The free electrons' damping isn't calculated, but taken as 0.1 eV. The transitions between bands are smeared by 0.1 eV, and their lifetimes, which would smooth peaks and dips, are left out.", "A reflectance is a flat surface's at normal incidence, and the colour is that of its mirror reflection in daylight. They and ε are means over polarisations. The film is free-standing and has that mean ε, and the sunlight is AM1.5G. The sphere is far smaller than the wavelength, and a value for a range is a mean over photon energy. The dip is the lowest clear local minimum from 390 to 750 nm, and its place is only rough.", "r²SCAN puts the filled d bands of Au too high, so any transitions from them begin too low, in a true metal by some tenths of an eV.", "The lowest plasmon is taken as the first energy at which ε₁ rises through zero with an ε₂ under 2, or under 5 if that zero is sharp. The strongest peak of energy loss can lie far higher. Over 8 eV ε₁ often grazes zero, so the plasmon can be many eV wide, and another zero could have counted. Its energy hasn't been tested against measurement."], "values": {"unscreened_plasma_energy_of_free_electrons_eV": 4.45, "least_unscreened_plasma_energy_over_polarisations_eV": 3.72, "polarisation_of_plasmon_and_onset": "across c", "lowest_plasmon_eV": 12.22, "interband_onset_eV": null, "reflectance_percent": {"450 nm": 57, "550 nm": 58, "633 nm": 56, "650 nm": 55}, "permittivity_at_633_nm": {"ε1": 0.21, "ε2": 20}, "dip_in_reflectance": {"wavelength_nm": 740, "reflectance_percent": 49}, "interband_ε2": {"0.5 eV": 67, "0.75 eV": 36, "1 eV": 19, "1.25 eV": 14, "1.5 eV": 14, "2 eV": 20, "3 eV": 8.2, "5 eV": 5.9}, "colour_CIELAB": {"L*": 81, "a*": -4, "b*": 1, "C*": 4}, "sunlight_absorbed_by_an_opaque_piece_percent": 40, "daylight_through_a_10_nm_film_percent": 24, "width_of_hyperbolic_range_eV": 0.0, "absorption_of_a_small_sphere_in_water_um2_per_um3": {"400 to 700 nm": 21, "700 to 1350 nm": 7.6}, "mean_interband_ε2_from_800_to_2500_nm": 26}, "structure": {"cell": {"a": 4.534, "c": 10.615}, "sites": [["Sr", "2g", 0, 0.5, 0.2525], ["Ag", "1a", 0, 0, 0], ["Au", "1c", 0.5, 0.5, 0.5], ["Au", "1d", 0, 0, 0.5], ["Au", "2g", 0, 0.5, 0.8629], ["Ge", "1b", 0.5, 0.5, 0], ["Ge", "2g", 0, 0.5, 0.6268]], "relaxed_in": "r²SCAN", "starting_structure": "a calculated one from the Alexandria database"}, "ground_state": {"method": "r²SCAN", "program": "dft", "energy_above_hull_meV_per_atom": 19, "magnetic_order": "none"}, "notes_on_the_results": {"notes": ["The free electrons' plasma energy is 4.45 eV (4.8 across c and 3.7 along c). The plasmon is given for light polarised across c, where the crystal conducts best. That polarisation's ε₁ first rises through zero at 1.39 eV, but with an ε₂ of 11 that is too damped to count as a plasmon. The lowest zero that is sharp, or has little loss, is the plasmon at 12.22 eV.", "Up to 8 eV, the mean ε₂ of the transitions between bands has a local peak of 20 at 2.0 eV. For light polarised across c, the ε₂ of the transitions between bands is already over 1 at 0.3 eV, the lowest energy that is looked at, so no onset is given. A clear window, in which it stays under 1 just above the plasmon, is looked for only where the plasmon lies under 5 eV.", "At 633 nm, by axis, ε is 5.2 + 21i across c and −9.7 + 18i along c. Depending on the polarisation, it reflects 51% across c and 64% along c, a contrast of 13 points.", "The absorption of a small sphere of it in water has no strong, clear peak between 0.5 and 5 eV, but rises to 69 μm² per μm³ by 5 eV. The sphere's plasmon needs ε₁ near −3.5 and a small ε₂.", "From 3.05 eV to 4.14 eV, ε₁ is negative for one polarisation and positive for another, and that is the widest of several such stretches. But to count as hyperbolic it has to be larger in size than ε₂ in both, and no such range is 0.05 eV wide. Within that stretch it comes nearest at 3.20 eV, where ε is −4.4 + 8.1i across c and 0.63 + 6.3i along c."]}, "run_times": {"this_property": ["r²SCAN single point with independent-particle optics (10 atoms, 256 k-points, 128-point k-mesh for the optics, 153 bands, k·p interpolation between the k-points): 1.9 min on 4 vCPUs (AMD EPYC)."]}}